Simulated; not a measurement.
{"formula": "BaSr3P2Br2", "space_group": "Cm", "property": "electric field gradients and quadrupole couplings", "method": {"name": "r²SCAN+rVV10", "program": "dft", "known_error": "In our tests on 74 crystals, 83 quadrupole couplings of various elements lay typically 10% from the measured ones, and within 25% four times in five, though small ones can be far off."}, "notes": ["The gradients are for atoms at rest. Vzz is the tensor's principal value of largest size. A coupling is the size of eQVzz/h, for the isotope's tabulated quadrupole moment Q (Stone, IAEA, INDC(NDS)-0833, 2021). A site's number counts its element's sites in the structure's order.", "The remaining notes are on the crystal's structure and ground state.", "The gap in r²SCAN+rVV10 is typically 20 to 30% too narrow, by our tests."], "caution": "Some of these results are doubtful; see the notes after them.", "structure": {"cell": {"a": 15.112, "b": 4.501, "c": 7.807, "beta": 99.96}, "sites": [["Ba", "2a", 0, 0, 0], ["Sr", "2a", 0.2174, 0, 0.7382], ["Sr", "2a", 0.5089, 0, 0.5046], ["Sr", "2a", 0.7144, 0, 0.2407], ["P", "2a", 0.1117, 0, 0.3754], ["P", "2a", 0.6153, 0, 0.8688], ["Br", "2a", 0.3542, 0, 0.1338], ["Br", "2a", 0.8589, 0, 0.6072]], "relaxed_in": "r²SCAN+rVV10", "starting_structure": "a calculated one, made by putting other elements into a structure from the Materials Project or the Crystallography Open Database and relaxing it with the learned potential PET-OMat"}, "values": {"sites": {"Ba": {"Vzz_1e21_V_per_m2": 3.38, "asymmetry": 0.66, "isotope": "137Ba", "quadrupole_coupling_size_MHz": 19.3, "highest_NQR_line_MHz": 10.3}, "Sr1": {"Vzz_1e21_V_per_m2": 4.39, "asymmetry": 0.05, "isotope": "87Sr", "quadrupole_coupling_size_MHz": 32.4, "highest_NQR_line_MHz": 5.39}, "Sr2": {"Vzz_1e21_V_per_m2": 3.66, "asymmetry": 0.18, "isotope": "87Sr", "quadrupole_coupling_size_MHz": 27.0, "highest_NQR_line_MHz": 4.49}, "Sr3": {"Vzz_1e21_V_per_m2": 3.45, "asymmetry": 0.02, "isotope": "87Sr", "quadrupole_coupling_size_MHz": 25.4, "highest_NQR_line_MHz": 4.24}, "P1": {"Vzz_1e21_V_per_m2": 1.43, "asymmetry": 0.44}, "P2": {"Vzz_1e21_V_per_m2": 1.8, "asymmetry": 0.33}, "Br1": {"Vzz_1e21_V_per_m2": -2.26, "asymmetry": 0.92, "Vzz_axis": "at 45° to its shortest bond (to Sr)", "isotope": "79Br", "quadrupole_coupling_size_MHz": 16.9, "highest_NQR_line_MHz": 9.54}, "Br2": {"Vzz_1e21_V_per_m2": -2.42, "asymmetry": 0.78, "Vzz_axis": "at 25° to its shortest bond (to Sr)", "isotope": "79Br", "quadrupole_coupling_size_MHz": 18.1, "highest_NQR_line_MHz": 9.91}}}, "ground_state": {"method": "r²SCAN+rVV10", "program": "dft", "energy_above_hull_meV_per_atom": 7, "magnetic_order": "none"}, "notes_on_the_results": {"notes": ["By Löwdin's projections, Br1's p orbital along the axis of Vzz holds 1.80 electrons, and the two across it 1.80 each on average; Br2's p orbital along the axis of Vzz holds 1.80 electrons, and the two across it 1.81 each on average. These counts move charge from anions to cations, so they compare only between sites with like neighbours, and to about 0.03 electron. In our tests an imbalance of under 0.2 electron followed the gradient poorly.", "Where the asymmetry is near 1, Vzz's sign and axis say little."]}, "run_times": {"this_property": ["r²SCAN+rVV10 single point with electric field gradients (8 atoms, 128 k-points): 17 s on 4 vCPUs (AMD EPYC).", "r²SCAN+rVV10 single point (8 atoms, 128 k-points): 45 s on 4 vCPUs (Intel Xeon).", "Together these used 4.1 vCPU-minutes."]}}